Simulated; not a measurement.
{"material": "amorphous Hf₀.₉Be₀.₁O₁.₉ on monolayer MoSe₂", "family": "amorphous insulators on monolayer channels", "design": {"channel": "MoSe2", "host": "Hf", "guest": "Be", "share": 0.1, "nitrogen": 0}, "what": "one cell of amorphous Hf₀.₉Be₀.₁O₁.₉", "formula": "Be4Hf32O68", "method": "Quenched from the melt with the learned potential PET-MAD, which also gave the vibrations, and relaxed with its cell in r²SCAN (our DFT code). The gap with vibrations is from one snapshot, so its difference from the gap at rest is noisy. A gap is at Γ. It passes over one filled level for every 20 anions, and up to as many empty ones that are spread over fewer than ten atoms. The optical permittivity is from r²SCAN in VASP.", "check_against_measurements": {"summary": "This method failed its check, against 20 barriers for holes by photoemission on MoS₂ and WS₂ of one or more layers. A change of insulator was 1.31 eV off (root mean square), where 0.5 was allowed and predicting no change gives 1.28. The values were 1.0 eV off, and the worst, one each of TiO₂ and ZnO, 2.5 eV. Three changes of channel on silica were 0.95 eV off, against 0.57. Six conduction edges by internal photoemission were from 0.4 eV too low to 1.4 eV too high. These figures are from before hydrogen was tethered to the anions in the melt. The channel's gap, which the barrier for electrons subtracts, is unchecked, as are the density, the permittivity and the bonds.", "properties": {}}, "caveats": ["By our own rule, a cell is partly crystallised if its cations' strongest Bragg peak is over half a perfect crystal's. Glassy ones have 0.15 to 0.4 of it, and some lie between.", "The hybrid's gaps of these glasses can miss those of real films by about 2 eV either way. Silica's is 9.9 eV against a measured 8.9 (Afanas'ev and Stesmans, 2000)."], "quench_ps": 13.8, "partly_crystallised": false, "density_g_cm3": 8.951, "optical_permittivity_zz": 4.195, "gap_ev": {"r2scan": 4.524, "hse06": 5.609, "dielectric_dependent_pbe0": 6.255, "dielectric_dependent_pbe0_with_vibrations": 5.995}, "cations": {"Be": {"anions_around": 4.0, "median_bond_angstrom": 1.629}, "Hf": {"anions_around": 6.406, "median_bond_angstrom": 2.098}}, "largest_force_left_ev_angstrom": 0.049, "structure_from_learned_potential": {"lattice_angstrom": [[10.823, 0.0, 0.0], [0.0, 10.823, 0.0], [0.0, 0.0, 10.823]], "sites_fractional": [["O", 0.6466, 0.0579, 0.4499], ["Hf", 0.928, 0.6069, 0.6731], ["Hf", 0.7154, 0.4731, 0.9017], ["Hf", 0.3068, 0.9209, 0.8308], ["O", 0.7919, 0.745, 0.6779], ["O", 0.7932, 0.1003, 0.0257], ["O", 0.393, 0.5481, 0.3666], ["Hf", 0.7327, 0.4644, 0.2396], ["Hf", 0.8342, 0.7149, 0.0657], ["Hf", 0.9874, 0.1207, 0.6798], ["O", 0.1603, 0.8456, 0.9339], ["O", 0.884, 0.625, 0.4882], ["Hf", 0.9982, 0.8535, 0.8322], ["Hf", 0.2239, 0.5457, 0.4767], ["O", 0.3195, 0.5916, 0.133], ["O", 0.1211, 0.4317, 0.0895], ["O", 0.829, 0.6401, 0.2436], ["O", 0.3362, 0.081, 0.3009], ["Hf", 0.0934, 0.282, 0.9753], ["O", 0.4606, 0.7937, 0.867], ["Hf", 0.5622, 0.9019, 0.0154], ["Be", 0.3214, 0.9425, 0.3486], ["O", 0.0442, 0.198, 0.3658], ["O", 0.0758, 0.4326, 0.8541], ["O", 0.2123, 0.9786, 0.4498], ["Hf", 0.8422, 0.2056, 0.4017], ["O", 0.5503, 0.4759, 0.1824], ["Hf", 0.4398, 0.2504, 0.8932], ["O", 0.6004, 0.8267, 0.596], ["Hf", 0.1342, 0.8453, 0.1257], ["O", 0.8094, 0.5026, 0.0588], ["O", 0.2531, 0.3013, 0.2605], ["Hf", 0.3799, 0.4135, 0.1635], ["O", 0.1313, 0.0327, 0.1221], ["O", 0.257, 0.6302, 0.8853], ["O", 0.262, 0.2176, 0.9892], ["O", 0.0752, 0.2044, 0.8176], ["Hf", 0.9312, 0.0391, 0.1407], ["O", 0.1191, 0.9677, 0.7339], ["O", 0.7796, 0.8473, 0.4288], ["O", 0.5423, 0.5487, 0.8399], ["O", 0.6907, 0.2779, 0.2653], ["Hf", 0.2318, 0.1761, 0.43], ["O", 0.0917, 0.5299, 0.3266], ["O", 0.9638, 0.6669, 0.8778], ["O", 0.9879, 0.2261, 0.1173], ["Be", 0.8295, 0.3213, 0.664], ["O", 0.4554, 0.2361, 0.1107], ["O", 0.4928, 0.7428, 0.0946], ["Be", 0.5184, 0.4777, 0.4163], ["O", 0.595, 0.5934, 0.6239], ["O", 0.9344, 0.8855, 0.0146], ["Hf", 0.7253, 0.0865, 0.846], ["O", 0.3184, 0.3229, 0.7421], ["O", 0.7141, 0.8442, 0.1309], ["O", 0.6568, 0.5127, 0.401], ["O", 0.3689, 0.959, 0.0178], ["O", 0.21, 0.3625, 0.4944], ["O", 0.9968, 0.8638, 0.2536], ["Hf", 0.696, 0.6789, 0.486], ["O", 0.6446, 0.3172, 0.973], ["O", 0.8879, 0.3776, 0.3186], ["O", 0.4986, 0.3751, 0.512], ["O", 0.6395, 0.0662, 0.6818], ["O", 0.3882, 0.1591, 0.547], ["Hf", 0.1715, 0.8563, 0.5771], ["Hf", 0.5713, 0.1963, 0.5644], ["Hf", 0.1078, 0.5764, 0.9678], ["Hf", 0.6389, 0.9182, 0.3148], ["O", 0.7161, 0.6676, 0.923], ["O", 0.1689, 0.1682, 0.6138], ["Hf", 0.1354, 0.3554, 0.6787], ["Hf", 0.4671, 0.4588, 0.6737], ["O", 0.9678, 0.2998, 0.6081], ["Hf", 0.6432, 0.1848, 0.1154], ["O", 0.5502, 0.2931, 0.7417], ["Hf", 0.4254, 0.713, 0.2645], ["O", 0.8918, 0.0637, 0.527], ["O", 0.8149, 0.4623, 0.7423], ["O", 0.5596, 0.0985, 0.9402], ["Hf", 0.9858, 0.6861, 0.3352], ["O", 0.395, 0.4248, 0.9766], ["O", 0.5645, 0.0221, 0.17], ["Hf", 0.3175, 0.0991, 0.1243], ["O", 0.4533, 0.8814, 0.3563], ["O", 0.037, 0.6774, 0.1161], ["O", 0.0295, 0.7662, 0.6684], ["O", 0.3292, 0.5614, 0.6236], ["O", 0.319, 0.8357, 0.6705], ["O", 0.8313, 0.2139, 0.7675], ["Hf", 0.7515, 0.9426, 0.5886], ["O", 0.8102, 0.0666, 0.2716], ["O", 0.1451, 0.7202, 0.4508], ["O", 0.2707, 0.8278, 0.243], ["Hf", 0.0634, 0.3551, 0.2593], ["Hf", 0.6157, 0.7344, 0.7611], ["Be", 0.3116, 0.1719, 0.674], ["O", 0.0847, 0.5264, 0.6165], ["O", 0.8732, 0.9788, 0.7571], ["O", 0.6026, 0.7269, 0.3296], ["O", 0.3574, 0.0942, 0.7912], ["O", 0.6752, 0.8983, 0.8664], ["O", 0.7419, 0.2815, 0.5424], ["Hf", 0.4141, 0.6198, 0.967]]}, "structure_after_r2scan": {"lattice_angstrom": [[10.78, -0.073, -0.032], [-0.073, 10.871, -0.067], [-0.032, -0.067, 10.822]], "sites_fractional": [["O", 0.6572, 0.0679, 0.4465], ["Hf", 0.9245, 0.615, 0.67], ["Hf", 0.7069, 0.4754, 0.8944], ["Hf", 0.3092, 0.9244, 0.8265], ["O", 0.7831, 0.7426, 0.6721], ["O", 0.7898, 0.0999, 0.0296], ["O", 0.3939, 0.5741, 0.3876], ["Hf", 0.7424, 0.4584, 0.2471], ["Hf", 0.8321, 0.7137, 0.0622], ["Hf", 0.9923, 0.1319, 0.6941], ["O", 0.165, 0.8547, 0.9295], ["O", 0.882, 0.6346, 0.4837], ["Hf", 0.0027, 0.8662, 0.8317], ["Hf", 0.2221, 0.5562, 0.467], ["O", 0.3335, 0.5838, 0.1423], ["O", 0.1105, 0.4216, 0.0902], ["O", 0.8299, 0.6378, 0.2383], ["O", 0.3388, 0.0838, 0.3009], ["Hf", 0.0856, 0.2588, 0.9757], ["O", 0.453, 0.7917, 0.8665], ["Hf", 0.5614, 0.9016, 0.0142], ["Be", 0.3268, 0.947, 0.3478], ["O", 0.0436, 0.1944, 0.3724], ["O", 0.0816, 0.3993, 0.8497], ["O", 0.2164, 0.984, 0.4515], ["Hf", 0.8471, 0.1974, 0.4028], ["O", 0.5362, 0.4447, 0.236], ["Hf", 0.4454, 0.252, 0.8903], ["O", 0.5966, 0.8376, 0.5986], ["Hf", 0.1345, 0.8398, 0.1201], ["O", 0.8018, 0.501, 0.0552], ["O", 0.2517, 0.2895, 0.2517], ["Hf", 0.3744, 0.4026, 0.1599], ["O", 0.1322, 0.0278, 0.1243], ["O", 0.2399, 0.6226, 0.9026], ["O", 0.2603, 0.2155, 0.9845], ["O", 0.0224, 0.1156, 0.8843], ["Hf", 0.9323, 0.0358, 0.1368], ["O", 0.1265, 0.9742, 0.7265], ["O", 0.7801, 0.8524, 0.4314], ["O", 0.5348, 0.5525, 0.8334], ["O", 0.7059, 0.2696, 0.2605], ["Hf", 0.2344, 0.1759, 0.4309], ["O", 0.0934, 0.5356, 0.3206], ["O", 0.9627, 0.6665, 0.8686], ["O", 0.9885, 0.2221, 0.1313], ["Be", 0.8363, 0.328, 0.6682], ["O", 0.4534, 0.2319, 0.1045], ["O", 0.4924, 0.7422, 0.0918], ["Be", 0.5271, 0.472, 0.3887], ["O", 0.5777, 0.6051, 0.6156], ["O", 0.9348, 0.8789, 0.0126], ["Hf", 0.7334, 0.0857, 0.8464], ["O", 0.3276, 0.3214, 0.7462], ["O", 0.7152, 0.8447, 0.1282], ["O", 0.6699, 0.5169, 0.4041], ["O", 0.3729, 0.964, 0.014], ["O", 0.1968, 0.368, 0.4701], ["O", 0.9978, 0.8572, 0.2485], ["Hf", 0.693, 0.6849, 0.4852], ["O", 0.6357, 0.3245, 0.9752], ["O", 0.8925, 0.3802, 0.3273], ["O", 0.5049, 0.3768, 0.4981], ["O", 0.643, 0.076, 0.6814], ["O", 0.3893, 0.1685, 0.548], ["Hf", 0.1691, 0.8621, 0.5759], ["Hf", 0.579, 0.2021, 0.5608], ["Hf", 0.0872, 0.5567, 0.9631], ["Hf", 0.6478, 0.9221, 0.3097], ["O", 0.712, 0.6677, 0.9207], ["O", 0.1725, 0.1848, 0.6302], ["Hf", 0.157, 0.3786, 0.6664], ["Hf", 0.4709, 0.4576, 0.6609], ["O", 0.9804, 0.309, 0.6308], ["Hf", 0.6406, 0.1872, 0.1102], ["O", 0.5585, 0.3059, 0.7368], ["Hf", 0.4267, 0.7186, 0.2667], ["O", 0.8995, 0.0711, 0.5396], ["O", 0.8122, 0.4682, 0.7398], ["O", 0.5653, 0.1021, 0.9343], ["Hf", 0.9843, 0.6875, 0.3339], ["O", 0.4028, 0.426, 0.9787], ["O", 0.5687, 0.0239, 0.167], ["Hf", 0.3137, 0.0979, 0.1236], ["O", 0.4594, 0.8895, 0.3541], ["O", 0.0377, 0.6722, 0.106], ["O", 0.0237, 0.7767, 0.6675], ["O", 0.3034, 0.5233, 0.633], ["O", 0.315, 0.8286, 0.668], ["O", 0.8311, 0.2229, 0.773], ["Hf", 0.7513, 0.9481, 0.5903], ["O", 0.8199, 0.0527, 0.2758], ["O", 0.1449, 0.7257, 0.4482], ["O", 0.2725, 0.8316, 0.2391], ["Hf", 0.0668, 0.3531, 0.2665], ["Hf", 0.6085, 0.7389, 0.758], ["Be", 0.3164, 0.1785, 0.6777], ["O", 0.0773, 0.5374, 0.6084], ["O", 0.868, 0.9769, 0.7521], ["O", 0.6056, 0.7307, 0.3247], ["O", 0.3641, 0.0954, 0.7875], ["O", 0.6702, 0.8983, 0.8634], ["O", 0.7527, 0.2843, 0.5431], ["Hf", 0.4073, 0.6185, 0.9669]]}, "run_times": ["r²SCAN and HSE06 on the channel in our DFT code, 2 runs (3 to 12 atoms): 10 to 58 s each on 16 vCPUs (AMD EPYC).", "melt, quench and vibrations of the glass with PET-MAD, 6 runs (104 atoms): 2,281 to 2,843 s each on 4 vCPUs (AMD EPYC).", "r²SCAN relaxation of the glass in our DFT code, 6 runs (104 atoms): 133 to 531 s each on 16 vCPUs (AMD EPYC).", "levels of the glass in our DFT code, once with HSE06 and twice with dielectric-dependent PBE0, 6 runs (104 atoms): 481 to 760 s each on 16 vCPUs (AMD EPYC).", "melt and quench of the film with PET-MAD, 16 runs (131 atoms): 1,726 to 3,492 s each on 4 vCPUs (AMD EPYC).", "relaxation of the sheet on the film with PET-MAD and D3, 16 runs (167 atoms): 483 to 1,497 s each on 4 vCPUs (AMD EPYC).", "r²SCAN+rVV10 relaxation of the stack in our DFT code, 16 runs (167 atoms): 100 to 223 s each on 16 vCPUs (AMD EPYC, Intel Xeon)."]}